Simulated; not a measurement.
{"material": "V on In₂AsP(001)", "family": "semiconductors under one contact", "design": {"semiconductor": "In2AsP", "face": "(001)", "contact": "V"}, "name": "V on In₂AsP(001)", "semiconductor": "In2AsP", "semiconductor_face": "(001)", "contact": "V", "contact_structure": "bcc", "contact_space_group": "Im-3m", "spin": "none, so any magnetic order is left out", "terminating_element": null, "segregated_element": null, "method": "Periodic cells of alternating semiconductor and contact, each with two interfaces and its own orientation of the contact, which takes the strain. The learned potential PET-MAD chose each cell's endings and arrangement. Our DFT code then relaxed all but the semiconductor's middle in r²SCAN (PAW, 480 eV). A barrier joins r²SCAN's Fermi level to the bulk's HSE06 band edges through the electrostatic potential in that middle, with spin–orbit coupling in the valence edge. It and the interface energy are means of the cell's two interfaces. The interface energy is against the bulk semiconductor and the strained contact, whose strain energy is the learned potential's, at the chemical potentials given, which are in the middle of any range that is left free, and against the pure element for any added atoms. That with no reservoir has each cell at the potentials that favour it least, of those that the two crystals allow with the difference between the two mixed elements held as given. A relaxation has settled once its forces are under 0.12 eV/Å and the next step promises under 0.03 eV, or once they are under 0.35 eV/Å and two steps have gained under 0.03 eV.", "check_against_measurements": {"summary": "The calculated electron barriers were compared with 84 published values, for cleanly laid metals and a few silicides on 16 semiconductors, and their difference between two semiconductors under one contact was 0.42 eV off (root mean square), or 0.38 eV without two partly finished cases. Diamond, SiC, GaN and ZnO were then set aside, as their barriers had been 0.6 to 1.2 eV off in separate checks of changing the contact, and on the other eleven it was 0.30 eV off, against 0.58 eV for predicting none, with barriers that were 0.16 eV too low on average, and nearly 0.4 eV on ZnS, ZnTe and CdTe. The difference between two contacts on one III–V crystal was worse than predicting none, and so was that between two nitrides or other such compounds on Si or Ge. On Ge, counting a later comparison, six of the seven contacts that were calculated under 0.35 eV measure 0.49 to 0.60. The ordered alloys, InAs, GaSb, AlSb, AlP, BP, BAs, BeTe, CdSe, the polar faces of CdS, compound contacts on any of these but Si and Ge, hole barriers, interface energies and the effect of changing the face are unchecked.", "properties": {"electron barrier": {"bar": "missed, with an error in a change of 0.42 eV, against a bar of 0.40 and 1.50 for predicting no change, once two partly finished cases are counted", "least_change_taken_as_resolved": "0.45 eV"}}, "failed": {"a barrier's change between two contacts on one III–V crystal": "an error in a change of 0.22 eV, against a bar of 0.40 and 0.17 for predicting no change", "a barrier's change between two nitrides or other such compounds on Si or Ge": "an error in a change of 0.36 eV, against a bar of 0.40 and 0.26 for predicting no change"}}, "notes": ["arsenic's chemical potential is against its layers as r²SCAN relaxed them, which lie much further apart than in grey arsenic", "every interface is clean and at 0 K; the search lets the outer 3 to 4 Å of each crystal mix, which for a reactive metal can take up most or all of the contact, as that may be only 11 Å thick", "the search is short and can miss the lowest arrangement, and the barriers have no image lowering or band bending", "the k-mesh is shifted to leave out the zone's centre, so states at a band's very edge aren't sampled; a negative barrier means that the Fermi level lies in the band, and its size is rough", "VASP supplied the band edges' small steps from the k-mesh to the true extrema, and the spin–orbit shift", "the two mixed elements' chemical potentials differ as the energies of formation of InAs and InP do, or as nearly as the contact allows", "In₂AsP is an ordered crystal, which stands for the alloy with equal parts"], "caution": "Some of these results are doubtful; see the notes after them.", "electron_barrier_eV": 0.15, "hole_barrier_eV": 0.6, "hse06_band_gap_eV": 0.75, "interface_energy_J_per_m2": null, "interface_energy_with_no_reservoir_J_per_m2": null, "values_are": "means over the cells", "cells_without_a_result": 0, "barrier_standard_error_eV": 0.07, "barrier_standard_error_is": "from the 0.14 eV by which such a contact's cells usually scatter", "chemical_potentials_against_the_elements_eV": {"In": -0.37, "As": -0.39, "P": -0.37, "V": 0.0}, "cells": [{"contact_face": "(110)", "contact_strains_percent": [6.8, 0.7], "area_angstrom2": 54.1, "formula": "As14In26P16V53", "electron_barrier_eV": 0.18, "hole_barrier_eV": 0.57, "interface_energy_J_per_m2": null, "rough_electron_barriers_at_the_semiconductors_upper_and_lower_faces_from_the_field_in_its_middle_eV": [-0.03, 0.38], "k_mesh": [6, 4, 1], "largest_force_eV_per_angstrom": 0.077, "relaxation_settled": true, "thickest_mixed_layer_angstrom": 1.4, "contact_atoms": 53, "contact_atoms_over_3.6_angstrom_from_the_semiconductors": 24, "structure_from_the_learned_potential": {"lattice_angstrom": [[4.247, 4.248, 0.0], [-8.495, 4.248, 0.0], [3.162, -3.117, 40.296]], "species": ["V", "V", "V", "V", "V", "V", "V", "V", "P", "P", "V", "V", "V", "V", "V", "V", "P", "P", "As", "In", "In", "In", "As", "As", "As", "In", "In", "In", "P", "P", "P", "In", "In", "In", "As", "As", "As", "In", "In", "In", "P", "P", "P", "In", "In", "In", "As", "As", "As", "In", "In", "In", "P", "P", "P", "In", "In", "In", "As", "As", "As", "In", "In", "In", "In", "In", "As", "V", "P", "V", "V", "V", "V", "V", "P", "P", "V", "V", "V", "V", "V", "V", "V", "V", "V", "V", "V", "V", "V", "V", "V", "V", "V", "V", "V", "V", "V", "V", "V", "V", "V", "V", "V", "V", "V", "V", "V", "V", "V"], "cartesian_positions_angstrom": [[-3.533, 8.036, -17.092], [-4.966, 3.302, -17.059], [-2.383, 2.82, -16.914], [2.478, 4.208, -16.933], [0.212, 2.282, -16.926], [-0.087, 4.876, -16.792], [-5.753, 5.85, -16.676], [-2.72, 5.512, -16.618], [-6.405, 3.507, -15.229], [-2.35, 1.324, -15.122], [-4.217, 4.363, -14.839], [0.18, 0.933, -14.845], [-1.539, 3.571, -14.753], [1.258, 3.384, -14.71], [-4.355, 6.988, -14.744], [-0.306, 6.171, -14.578], [-6.09, 5.66, -14.15], [-2.508, 5.634, -14.039], [-0.382, 2.445, -12.962], [-4.268, 8.312, -12.145], [-4.165, 3.649, -12.121], [0.074, 4.863, -11.921], [-6.334, 4.212, -10.604], [-2.142, 4.305, -10.49], [2.194, 4.256, -10.457], [-2.155, 6.416, -8.942], [-6.378, 6.328, -8.986], [-2.09, 2.165, -8.949], [-4.247, 2.124, -7.501], [-4.247, 6.372, -7.501], [0.0, 2.124, -7.501], [-4.247, 4.248, -6.048], [0.0, 0.0, -6.048], [0.0, 4.248, -6.048], [-6.371, 4.248, -4.501], [2.124, 4.248, -4.501], [-2.124, 4.248, -4.501], [-2.124, 6.372, -2.952], [-6.371, 6.372, -2.952], [-2.124, 2.124, -2.952], [-4.247, 2.124, -1.5], [-4.247, 6.372, -1.5], [0.0, 2.124, -1.5], [-4.247, 4.248, -0.047], [0.0, 0.0, -0.047], [0.0, 4.248, -0.047], [-6.371, 4.248, 1.5], [2.124, 4.248, 1.5], [-2.124, 4.248, 1.5], [-2.124, 6.372, 3.048], [-6.371, 6.372, 3.048], [-2.124, 2.124, 3.048], [-4.247, 2.124, 4.501], [-4.247, 6.372, 4.501], [0.0, 2.124, 4.501], [-4.247, 4.248, 5.954], [0.0, 0.0, 5.954], [0.0, 4.248, 5.954], [-6.371, 4.248, 7.501], [2.124, 4.248, 7.501], [-2.124, 4.248, 7.501], [-1.951, 6.365, 9.05], [-6.291, 6.35, 9.179], [-2.19, 2.119, 8.967], [-4.153, 2.858, 10.867], [-0.232, 2.26, 10.93], [-3.849, 5.908, 10.994], [-6.154, 6.349, 12.055], [2.607, 4.413, 12.559], [-4.037, 4.572, 13.088], [-1.59, 6.373, 13.087], [-4.117, 7.212, 13.158], [0.471, 3.82, 13.266], [-3.028, 1.986, 13.247], [-6.398, 4.408, 13.379], [-1.803, 4.096, 13.48], [0.063, 1.395, 13.567], [-5.631, 6.04, 15.067], [2.439, 4.45, 15.134], [-4.997, 3.368, 15.196], [-2.919, 5.516, 15.224], [-0.261, 5.054, 15.269], [-2.333, 2.83, 15.371], [-7.623, 3.861, 15.382], [0.341, 2.4, 15.596], [-1.335, 3.914, 17.36], [1.357, 3.421, 17.332], [-3.447, 1.779, 17.35], [-3.996, 4.439, 17.274], [-4.539, 7.052, 17.304], [-0.81, 1.187, 17.384], [-1.853, 6.545, 17.274], [-6.609, 4.966, 17.309], [-0.277, 4.968, 19.341], [2.405, 4.427, 19.346], [-2.396, 2.829, 19.369], [-2.935, 5.48, 19.335], [-7.686, 3.892, 19.348], [0.272, 2.302, 19.39], [-5.049, 3.379, 19.332], [-5.569, 6.024, 19.329], [-3.456, 1.772, 21.347], [-0.734, 1.299, 21.388], [-1.386, 3.821, 21.361], [-1.885, 6.529, 21.332], [-6.607, 5.006, 21.374], [1.343, 3.345, 21.384], [-4.012, 4.402, 21.38], [-4.475, 7.104, 21.368]]}, "structure_relaxed_in_r2scan": {"lattice_angstrom": [[4.247, 4.248, 0.0], [-8.495, 4.248, 0.0], [3.125, -3.13, 40.193]], "species": ["V", "V", "V", "V", "V", "V", "V", "V", "P", "P", "V", "V", "V", "V", "V", "V", "P", "P", "As", "In", "In", "In", "As", "As", "As", "In", "In", "In", "P", "P", "P", "In", "In", "In", "As", "As", "As", "In", "In", "In", "P", "P", "P", "In", "In", "In", "As", "As", "As", "In", "In", "In", "P", "P", "P", "In", "In", "In", "As", "As", "As", "In", "In", "In", "In", "In", "As", "V", "P", "V", "V", "V", "V", "V", "P", "P", "V", "V", "V", "V", "V", "V", "V", "V", "V", "V", "V", "V", "V", "V", "V", "V", "V", "V", "V", "V", "V", "V", "V", "V", "V", "V", "V", "V", "V", "V", "V", "V", "V"], "cartesian_positions_angstrom": [[-3.513, 8.05, -17.148], [-4.972, 3.292, -17.086], [-2.363, 2.792, -16.906], [2.496, 4.221, -16.957], [0.234, 2.307, -16.968], [-0.085, 4.893, -16.784], [-5.685, 5.909, -16.76], [-2.749, 5.517, -16.636], [-6.449, 3.471, -15.251], [-2.432, 1.289, -15.107], [-4.237, 4.354, -14.87], [0.127, 0.942, -14.844], [-1.604, 3.598, -14.762], [1.196, 3.342, -14.722], [-4.413, 6.981, -14.737], [-0.343, 6.19, -14.529], [-6.145, 5.624, -14.207], [-2.55, 5.676, -14.016], [-0.459, 2.441, -12.964], [-4.233, 8.289, -12.149], [-4.137, 3.625, -12.137], [0.099, 4.841, -11.944], [-6.3, 4.206, -10.612], [-2.125, 4.29, -10.497], [2.216, 4.249, -10.458], [-2.153, 6.404, -8.948], [-6.379, 6.322, -8.985], [-2.088, 2.159, -8.946], [-4.247, 2.124, -7.501], [-4.247, 6.372, -7.501], [0.0, 2.124, -7.501], [-4.247, 4.248, -6.048], [0.0, 0.0, -6.048], [0.0, 4.248, -6.048], [-6.371, 4.248, -4.501], [2.124, 4.248, -4.501], [-2.124, 4.248, -4.501], [-2.124, 6.372, -2.952], [-6.371, 6.372, -2.952], [-2.124, 2.124, -2.952], [-4.247, 2.124, -1.5], [-4.247, 6.372, -1.5], [0.0, 2.124, -1.5], [-4.247, 4.248, -0.047], [0.0, 0.0, -0.047], [0.0, 4.248, -0.047], [-6.371, 4.248, 1.5], [2.124, 4.248, 1.5], [-2.124, 4.248, 1.5], [-2.124, 6.372, 3.048], [-6.371, 6.372, 3.048], [-2.124, 2.124, 3.048], [-4.247, 2.124, 4.501], [-4.247, 6.372, 4.501], [0.0, 2.124, 4.501], [-4.247, 4.248, 5.954], [0.0, 0.0, 5.954], [0.0, 4.248, 5.954], [-6.371, 4.248, 7.501], [2.124, 4.248, 7.501], [-2.124, 4.248, 7.501], [-1.929, 6.357, 9.067], [-6.279, 6.37, 9.177], [-2.125, 2.126, 8.986], [-4.126, 2.73, 10.905], [-0.212, 2.259, 10.98], [-3.771, 5.879, 11.074], [-6.078, 6.342, 12.065], [2.634, 4.438, 12.498], [-4.0, 4.501, 13.134], [-1.628, 6.374, 13.129], [-4.135, 7.221, 13.213], [0.537, 3.781, 13.285], [-3.097, 1.936, 13.346], [-6.371, 4.424, 13.412], [-1.753, 4.042, 13.482], [0.064, 1.397, 13.625], [-5.611, 6.024, 15.125], [2.463, 4.421, 15.107], [-5.008, 3.336, 15.216], [-2.93, 5.468, 15.238], [-0.261, 5.01, 15.266], [-2.347, 2.843, 15.424], [-7.612, 3.84, 15.416], [0.358, 2.4, 15.632], [-1.324, 3.891, 17.356], [1.358, 3.395, 17.316], [-3.483, 1.753, 17.311], [-4.007, 4.391, 17.272], [-4.546, 6.991, 17.283], [-0.857, 1.109, 17.368], [-1.866, 6.503, 17.263], [-6.63, 4.918, 17.286], [-0.283, 4.944, 19.25], [2.389, 4.398, 19.293], [-2.417, 2.788, 19.344], [-2.954, 5.45, 19.282], [-7.701, 3.84, 19.316], [0.235, 2.242, 19.371], [-5.071, 3.361, 19.281], [-5.614, 5.99, 19.293], [-3.469, 1.758, 21.241], [-0.735, 1.283, 21.316], [-1.405, 3.825, 21.269], [-1.89, 6.525, 21.229], [-6.616, 4.986, 21.288], [1.327, 3.312, 21.265], [-4.021, 4.413, 21.281], [-4.479, 7.091, 21.287]]}}, {"contact_face": "(100)", "contact_strains_percent": [0.7, 0.7], "area_angstrom2": 90.2, "formula": "As27In45P27V88", "electron_barrier_eV": 0.08, "hole_barrier_eV": 0.67, "interface_energy_J_per_m2": null, "k_mesh": [4, 4, 1], "largest_force_eV_per_angstrom": 0.059, "relaxation_settled": true, "thickest_mixed_layer_angstrom": 0.5, "contact_atoms": 88, "contact_atoms_over_3.6_angstrom_from_the_semiconductors": 49, "structure_from_the_learned_potential": {"lattice_angstrom": [[-8.495, 4.248, 0.0], [-4.247, -8.496, 0.0], [-2.848, -2.913, 41.603]], "species": ["V", "V", "V", "V", "V", "V", "V", "V", "V", "V", "V", "V", "V", "V", "V", "V", "V", "V", "V", "V", "P", "V", "V", "V", "V", "V", "V", "V", "V", "V", "P", "P", "P", "P", "As", "As", "In", "In", "In", "In", "In", "As", "As", "As", "As", "As", "In", "In", "In", "In", "In", "P", "P", "P", "P", "P", "In", "In", "In", "In", "In", "As", "As", "As", "As", "As", "In", "In", "In", "In", "In", "P", "P", "P", "P", "P", "In", "In", "In", "In", "In", "As", "As", "As", "As", "As", "In", "In", "In", "In", "In", "P", "P", "P", "P", "P", "In", "In", "In", "In", "In", "As", "As", "As", "As", "As", "In", "In", "In", "In", "In", "P", "P", "P", "P", "P", "In", "In", "In", "In", "In", "As", "As", "As", "P", "As", "P", "V", "V", "V", "V", "V", "V", "V", "V", "V", "As", "V", "V", "V", "V", "V", "V", "V", "V", "V", "V", "V", "V", "V", "V", "V", "V", "V", "V", "V", "V", "V", "V", "V", "V", "V", "V", "V", "V", "V", "V", "V", "V", "V", "V", "V", "V", "V", "V", "V", "V", "V", "V", "V", "V", "V", "V", "V", "V", "V", "V"], "cartesian_positions_angstrom": [[-2.958, 0.422, -17.77], [-6.388, -2.168, -17.774], [-3.81, -5.583, -17.768], [-8.494, 4.198, -17.765], [-3.428, -2.584, -17.76], [-8.945, 1.246, -17.761], [-6.804, -5.124, -17.751], [-9.801, -4.756, -17.753], [-9.335, -1.756, -17.758], [-5.964, 0.797, -17.751], [-2.143, -4.289, -16.33], [-4.685, -0.871, -16.325], [-1.754, -1.306, -16.336], [-11.005, -3.024, -16.323], [-5.526, -6.791, -16.304], [-8.072, -3.452, -16.299], [-5.109, -3.856, -16.291], [-7.665, -0.469, -16.288], [-4.26, 2.088, -16.275], [-7.23, 2.458, -16.252], [-6.376, -2.153, -15.173], [-3.825, -5.554, -14.841], [-8.967, 1.222, -14.842], [-2.979, 0.45, -14.816], [-9.772, -4.76, -14.792], [-0.022, -0.026, -14.722], [-5.914, 0.578, -14.713], [-6.808, -4.96, -14.7], [-3.686, -2.485, -14.598], [-9.1, -1.814, -14.59], [-1.797, -1.324, -13.92], [-10.982, -2.991, -13.902], [-5.541, -6.698, -13.833], [-4.251, 2.086, -13.81], [-2.156, -4.278, -13.75], [-7.227, 2.325, -13.596], [-8.535, -3.682, -12.261], [-4.213, -0.583, -12.251], [-8.405, -0.628, -12.019], [-4.337, -3.611, -11.993], [-4.241, -8.478, -11.816], [-6.474, -4.239, -10.596], [-6.275, -0.016, -10.587], [-2.238, -0.036, -10.478], [-10.614, 0.008, -10.506], [-10.499, -4.189, -10.458], [-6.359, 2.118, -8.975], [-10.627, -2.07, -8.915], [-6.386, -6.356, -8.974], [-6.372, -2.125, -8.959], [-2.113, -2.156, -8.921], [-8.495, -6.372, -7.501], [-8.495, -2.124, -7.501], [-4.247, -6.372, -7.501], [-4.247, -2.124, -7.501], [-8.495, 2.124, -7.501], [-8.495, -4.248, -6.048], [-8.495, 0.0, -6.048], [-4.247, -4.248, -6.048], [-4.247, 0.0, -6.048], [0.0, 0.0, -6.048], [-10.618, -4.248, -4.501], [-10.618, 0.0, -4.501], [-6.371, -4.248, -4.501], [-6.371, 0.0, -4.501], [-2.124, 0.0, -4.501], [-6.371, 2.124, -2.952], [-10.618, -2.124, -2.952], [-6.371, -6.372, -2.952], [-6.371, -2.124, -2.952], [-2.124, -2.124, -2.952], [-8.495, -6.372, -1.5], [-8.495, -2.124, -1.5], [-4.247, -6.372, -1.5], [-4.247, -2.124, -1.5], [-8.495, 2.124, -1.5], [-8.495, -4.248, -0.047], [-8.495, 0.0, -0.047], [-4.247, -4.248, -0.047], [-4.247, 0.0, -0.047], [0.0, 0.0, -0.047], [-10.618, -4.248, 1.5], [-10.618, 0.0, 1.5], [-6.371, -4.248, 1.5], [-6.371, 0.0, 1.5], [-2.124, 0.0, 1.5], [-6.371, 2.124, 3.048], [-10.618, -2.124, 3.048], [-6.371, -6.372, 3.048], [-6.371, -2.124, 3.048], [-2.124, -2.124, 3.048], [-8.495, -6.372, 4.501], [-8.495, -2.124, 4.501], [-4.247, -6.372, 4.501], [-4.247, -2.124, 4.501], [-8.495, 2.124, 4.501], [-8.495, -4.248, 5.954], [-8.495, 0.0, 5.954], [-4.247, -4.248, 5.954], [-4.247, 0.0, 5.954], [0.0, 0.0, 5.954], [-10.618, -4.248, 7.501], [-10.618, 0.0, 7.501], [-6.371, -4.248, 7.501], [-6.371, 0.0, 7.501], [-2.124, 0.0, 7.501], [-6.271, 2.131, 9.014], [-10.598, -2.134, 9.055], [-6.406, -6.384, 9.064], [-6.393, -2.12, 9.053], [-2.207, -2.115, 9.031], [-8.486, 2.135, 10.333], [-4.243, -6.299, 10.496], [-8.492, -2.145, 10.555], [-8.489, -6.36, 10.581], [-4.288, -2.273, 10.583], [-12.528, -4.253, 11.788], [-4.632, -0.134, 11.948], [-8.779, 0.086, 11.87], [-7.677, -4.189, 12.141], [-4.36, -4.365, 12.303], [-10.392, -3.266, 13.572], [-6.723, 2.058, 13.65], [-1.491, -1.81, 13.682], [-7.182, -0.925, 13.752], [-7.91, -6.702, 13.79], [-4.993, -7.0, 13.982], [-6.206, -5.187, 14.693], [-8.036, 3.863, 14.676], [-5.402, 0.311, 14.737], [-8.523, 0.757, 14.729], [-3.172, -5.763, 14.806], [-3.215, -3.093, 14.84], [-9.28, -5.061, 14.865], [-2.445, 0.067, 14.908], [-8.704, -2.2, 14.949], [-5.753, -2.646, 15.206], [-6.733, 2.101, 16.252], [-10.529, -3.391, 16.286], [-1.212, -1.709, 16.287], [-7.128, -0.831, 16.32], [-10.085, -0.426, 16.329], [-3.723, 1.73, 16.369], [-4.976, -7.178, 16.376], [-4.1, -1.242, 16.389], [-7.57, -3.857, 16.407], [-4.505, -4.326, 16.523], [-8.414, 0.869, 17.763], [-7.965, 3.808, 17.765], [-5.434, 0.425, 17.79], [-9.291, -5.123, 17.81], [-3.234, -5.997, 17.831], [-8.792, -2.138, 17.829], [-6.279, -5.517, 17.847], [-2.857, -2.954, 17.842], [-2.42, 0.026, 17.829], [-5.842, -2.524, 17.894], [-3.718, 1.706, 19.338], [-4.984, -7.223, 19.34], [-10.516, -3.404, 19.328], [-7.529, -3.826, 19.361], [-4.137, -1.261, 19.351], [-1.159, -1.7, 19.32], [-6.698, 2.123, 19.301], [-4.556, -4.249, 19.381], [-10.076, -0.422, 19.34], [-7.106, -0.837, 19.334], [-5.41, 0.441, 20.823], [-2.433, 0.009, 20.827], [-7.955, 3.822, 20.806], [-9.238, -5.093, 20.815], [-5.833, -2.531, 20.854], [-2.851, -2.966, 20.842], [-8.381, 0.852, 20.817], [-6.263, -5.517, 20.847], [-3.278, -5.948, 20.846], [-8.808, -2.12, 20.826], [-7.107, -0.831, 22.322], [-4.123, -1.251, 22.32], [-1.147, -1.696, 22.317], [-6.686, 2.135, 22.326], [-7.536, -3.808, 22.332], [-4.56, -4.233, 22.324], [-10.078, -0.422, 22.325], [-3.706, 1.72, 22.329], [-4.981, -7.216, 22.322], [-10.513, -3.398, 22.331]]}, "structure_relaxed_in_r2scan": {"lattice_angstrom": [[-8.495, 4.248, 0.0], [-4.247, -8.496, 0.0], [-2.847, -2.925, 41.544]], "species": ["V", "V", "V", "V", "V", "V", "V", "V", "V", "V", "V", "V", "V", "V", "V", "V", "V", "V", "V", "V", "P", "V", "V", "V", "V", "V", "V", "V", "V", "V", "P", "P", "P", "P", "As", "As", "In", "In", "In", "In", "In", "As", "As", "As", "As", "As", "In", "In", "In", "In", "In", "P", "P", "P", "P", "P", "In", "In", "In", "In", "In", "As", "As", "As", "As", "As", "In", "In", "In", "In", "In", "P", "P", "P", "P", "P", "In", "In", "In", "In", "In", "As", "As", "As", "As", "As", "In", "In", "In", "In", "In", "P", "P", "P", "P", "P", "In", "In", "In", "In", "In", "As", "As", "As", "As", "As", "In", "In", "In", "In", "In", "P", "P", "P", "P", "P", "In", "In", "In", "In", "In", "As", "As", "As", "P", "As", "P", "V", "V", "V", "V", "V", "V", "V", "V", "V", "As", "V", "V", "V", "V", "V", "V", "V", "V", "V", "V", "V", "V", "V", "V", "V", "V", "V", "V", "V", "V", "V", "V", "V", "V", "V", "V", "V", "V", "V", "V", "V", "V", "V", "V", "V", "V", "V", "V", "V", "V", "V", "V", "V", "V", "V", "V", "V", "V", "V", "V"], "cartesian_positions_angstrom": [[-2.952, 0.426, -17.752], [-6.395, -2.165, -17.786], [-3.806, -5.585, -17.781], [-8.504, 4.196, -17.742], [-3.42, -2.58, -17.761], [-8.965, 1.244, -17.761], [-6.802, -5.139, -17.751], [-9.81, -4.76, -17.756], [-9.355, -1.762, -17.782], [-5.972, 0.817, -17.74], [-2.146, -4.297, -16.311], [-4.68, -0.874, -16.324], [-1.768, -1.317, -16.319], [-11.001, -3.018, -16.33], [-5.519, -6.793, -16.293], [-8.084, -3.453, -16.319], [-5.106, -3.862, -16.307], [-7.666, -0.472, -16.307], [-4.259, 2.083, -16.279], [-7.245, 2.458, -16.25], [-6.381, -2.163, -15.146], [-3.84, -5.526, -14.866], [-8.944, 1.188, -14.859], [-2.988, 0.439, -14.802], [-9.753, -4.757, -14.814], [-0.02, -0.024, -14.731], [-5.934, 0.521, -14.748], [-6.8, -4.897, -14.735], [-3.724, -2.476, -14.641], [-9.052, -1.831, -14.644], [-1.799, -1.338, -13.885], [-10.955, -2.993, -13.897], [-5.549, -6.666, -13.792], [-4.256, 2.085, -13.802], [-2.154, -4.287, -13.749], [-7.21, 2.314, -13.582], [-8.525, -3.668, -12.266], [-4.234, -0.593, -12.264], [-8.428, -0.626, -12.001], [-4.304, -3.622, -11.968], [-4.261, -8.445, -11.847], [-6.462, -4.249, -10.599], [-6.288, -0.012, -10.589], [-2.255, -0.032, -10.496], [-10.607, 0.006, -10.48], [-10.506, -4.194, -10.486], [-6.356, 2.126, -8.984], [-10.631, -2.093, -8.92], [-6.39, -6.367, -8.977], [-6.372, -2.128, -8.975], [-2.106, -2.139, -8.926], [-8.495, -6.372, -7.501], [-8.495, -2.124, -7.501], [-4.247, -6.372, -7.501], [-4.247, -2.124, -7.501], [-8.495, 2.124, -7.501], [-8.495, -4.248, -6.048], [-8.495, 0.0, -6.048], [-4.247, -4.248, -6.048], [-4.247, 0.0, -6.048], [0.0, 0.0, -6.048], [-10.618, -4.248, -4.501], [-10.618, 0.0, -4.501], [-6.371, -4.248, -4.501], [-6.371, 0.0, -4.501], [-2.124, 0.0, -4.501], [-6.371, 2.124, -2.952], [-10.618, -2.124, -2.952], [-6.371, -6.372, -2.952], [-6.371, -2.124, -2.952], [-2.124, -2.124, -2.952], [-8.495, -6.372, -1.5], [-8.495, -2.124, -1.5], [-4.247, -6.372, -1.5], [-4.247, -2.124, -1.5], [-8.495, 2.124, -1.5], [-8.495, -4.248, -0.047], [-8.495, 0.0, -0.047], [-4.247, -4.248, -0.047], [-4.247, 0.0, -0.047], [0.0, 0.0, -0.047], [-10.618, -4.248, 1.5], [-10.618, 0.0, 1.5], [-6.371, -4.248, 1.5], [-6.371, 0.0, 1.5], [-2.124, 0.0, 1.5], [-6.371, 2.124, 3.048], [-10.618, -2.124, 3.048], [-6.371, -6.372, 3.048], [-6.371, -2.124, 3.048], [-2.124, -2.124, 3.048], [-8.495, -6.372, 4.501], [-8.495, -2.124, 4.501], [-4.247, -6.372, 4.501], [-4.247, -2.124, 4.501], [-8.495, 2.124, 4.501], [-8.495, -4.248, 5.954], [-8.495, 0.0, 5.954], [-4.247, -4.248, 5.954], [-4.247, 0.0, 5.954], [0.0, 0.0, 5.954], [-10.618, -4.248, 7.501], [-10.618, 0.0, 7.501], [-6.371, -4.248, 7.501], [-6.371, 0.0, 7.501], [-2.124, 0.0, 7.501], [-6.265, 2.132, 9.017], [-10.617, -2.132, 9.061], [-6.412, -6.387, 9.078], [-6.38, -2.114, 9.07], [-2.215, -2.115, 9.037], [-8.484, 2.132, 10.333], [-4.256, -6.309, 10.512], [-8.507, -2.127, 10.55], [-8.497, -6.308, 10.594], [-4.277, -2.247, 10.611], [-12.54, -4.268, 11.802], [-4.63, -0.074, 11.936], [-8.764, 0.099, 11.871], [-7.663, -4.138, 12.139], [-4.397, -4.359, 12.312], [-10.378, -3.29, 13.573], [-6.694, 2.044, 13.639], [-1.47, -1.846, 13.677], [-7.158, -0.949, 13.737], [-7.868, -6.713, 13.798], [-4.937, -6.993, 14.015], [-6.159, -5.176, 14.752], [-8.012, 3.848, 14.713], [-5.391, 0.276, 14.8], [-8.507, 0.724, 14.758], [-3.118, -5.733, 14.826], [-3.224, -3.12, 14.849], [-9.224, -5.086, 14.904], [-2.441, 0.02, 14.939], [-8.672, -2.235, 14.96], [-5.752, -2.63, 15.207], [-6.713, 2.102, 16.275], [-10.478, -3.396, 16.294], [-1.212, -1.727, 16.287], [-7.128, -0.845, 16.342], [-10.072, -0.439, 16.354], [-3.699, 1.707, 16.369], [-4.972, -7.19, 16.402], [-4.093, -1.237, 16.398], [-7.538, -3.868, 16.44], [-4.501, -4.309, 16.546], [-8.405, 0.879, 17.758], [-7.95, 3.804, 17.739], [-5.433, 0.444, 17.809], [-9.274, -5.127, 17.808], [-3.237, -5.998, 17.841], [-8.805, -2.148, 17.831], [-6.265, -5.536, 17.871], [-2.837, -2.963, 17.863], [-2.422, 0.02, 17.84], [-5.829, -2.511, 17.907], [-3.726, 1.702, 19.311], [-4.98, -7.235, 19.306], [-10.51, -3.408, 19.293], [-7.531, -3.821, 19.363], [-4.143, -1.253, 19.345], [-1.157, -1.718, 19.271], [-6.705, 2.118, 19.252], [-4.552, -4.246, 19.394], [-10.074, -0.435, 19.336], [-7.116, -0.838, 19.322], [-5.418, 0.443, 20.79], [-2.439, -0.0, 20.79], [-7.964, 3.809, 20.755], [-9.243, -5.087, 20.764], [-5.839, -2.529, 20.856], [-2.86, -2.975, 20.822], [-8.379, 0.839, 20.786], [-6.271, -5.519, 20.824], [-3.288, -5.962, 20.832], [-8.808, -2.124, 20.803], [-7.11, -0.836, 22.298], [-4.126, -1.264, 22.305], [-1.156, -1.716, 22.289], [-6.683, 2.124, 22.251], [-7.553, -3.803, 22.286], [-4.568, -4.24, 22.319], [-10.084, -0.43, 22.301], [-3.721, 1.72, 22.28], [-4.99, -7.231, 22.268], [-10.517, -3.413, 22.28]]}}, {"contact_face": "(100)", "contact_strains_percent": [0.7, 0.7], "area_angstrom2": 36.1, "formula": "As12In18P10V36", "electron_barrier_eV": 0.18, "hole_barrier_eV": 0.57, "interface_energy_J_per_m2": null, "rough_electron_barriers_at_the_semiconductors_upper_and_lower_faces_from_the_field_in_its_middle_eV": [0.08, 0.28], "k_mesh": [4, 4, 1], "largest_force_eV_per_angstrom": 0.07, "relaxation_settled": true, "thickest_mixed_layer_angstrom": 0.0, "contact_atoms": 36, "contact_atoms_over_3.6_angstrom_from_the_semiconductors": 22, "structure_from_the_learned_potential": {"lattice_angstrom": [[4.247, 4.248, 0.0], [-4.247, 4.248, 0.0], [0.002, -0.926, 42.638]], "species": ["V", "V", "V", "V", "V", "V", "V", "V", "V", "V", "V", "V", "P", "P", "As", "In", "In", "As", "As", "In", "In", "P", "P", "In", "In", "As", "As", "In", "In", "P", "P", "In", "In", "As", "As", "In", "In", "P", "P", "In", "In", "As", "As", "In", "In", "P", "P", "In", "In", "As", "As", "As", "V", "V", "V", "V", "V", "V", "V", "V", "V", "V", "V", "V", "V", "V", "V", "V", "V", "V", "V", "V", "V", "V", "V", "V"], "cartesian_positions_angstrom": [[0.016, 7.446, -17.953], [2.13, 5.319, -17.939], [-2.098, 5.319, -17.94], [0.016, 3.192, -17.933], [2.133, 3.2, -16.486], [-2.101, 3.198, -16.487], [0.018, 1.083, -16.473], [0.017, 5.312, -16.452], [-2.126, 5.325, -15.001], [2.161, 5.324, -14.996], [0.017, 7.525, -14.955], [0.017, 3.127, -14.881], [2.164, 3.197, -14.008], [-2.132, 3.199, -14.011], [0.017, 5.373, -13.775], [0.004, 0.757, -12.464], [-0.001, 3.755, -11.573], [2.341, 4.249, -10.533], [-2.338, 4.251, -10.533], [2.158, 2.112, -8.96], [2.088, 6.36, -8.963], [0.0, 6.372, -7.501], [0.0, 2.124, -7.501], [0.0, 0.0, -6.048], [0.0, 4.248, -6.048], [2.124, 4.248, -4.501], [-2.124, 4.248, -4.501], [2.124, 2.124, -2.952], [2.124, 6.372, -2.952], [0.0, 6.372, -1.5], [0.0, 2.124, -1.5], [0.0, 0.0, -0.047], [0.0, 4.248, -0.047], [2.124, 4.248, 1.5], [-2.124, 4.248, 1.5], [2.124, 2.124, 3.048], [2.124, 6.372, 3.048], [0.0, 6.372, 4.501], [0.0, 2.124, 4.501], [0.0, 0.0, 5.954], [0.0, 4.248, 5.954], [2.124, 4.248, 7.501], [-2.124, 4.248, 7.501], [2.119, 2.163, 9.047], [2.12, 6.332, 9.05], [-0.007, 6.363, 10.522], [-0.001, 2.117, 10.523], [-3.563, 4.239, 11.791], [-0.699, 4.238, 11.803], [-0.027, 0.141, 14.437], [0.045, 4.393, 14.439], [2.132, 2.267, 14.534], [-2.115, 4.329, 15.722], [-0.046, 2.26, 15.732], [0.062, 6.509, 15.733], [2.132, 4.441, 15.754], [2.134, 2.254, 17.164], [0.017, 0.134, 17.187], [0.002, 4.381, 17.187], [-2.113, 2.26, 17.199], [-2.112, 4.388, 18.673], [0.02, 2.257, 18.673], [0.002, 6.505, 18.676], [2.135, 4.372, 18.676], [-2.11, 2.26, 20.196], [0.014, 0.136, 20.195], [0.012, 4.384, 20.194], [2.137, 2.259, 20.19], [0.015, 6.512, 21.681], [2.138, 4.387, 21.681], [-2.108, 4.386, 21.682], [0.015, 2.262, 21.679], [2.139, 2.266, 23.175], [0.017, 4.388, 23.177], [0.017, 0.144, 23.178], [-2.105, 2.266, 23.174]]}, "structure_relaxed_in_r2scan": {"lattice_angstrom": [[4.247, 4.248, 0.0], [-4.247, 4.248, 0.0], [0.013, -0.246, 42.437]], "species": ["V", "V", "V", "V", "V", "V", "V", "V", "V", "V", "V", "V", "P", "P", "As", "In", "In", "As", "As", "In", "In", "P", "P", "In", "In", "As", "As", "In", "In", "P", "P", "In", "In", "As", "As", "In", "In", "P", "P", "In", "In", "As", "As", "In", "In", "P", "P", "In", "In", "As", "As", "As", "V", "V", "V", "V", "V", "V", "V", "V", "V", "V", "V", "V", "V", "V", "V", "V", "V", "V", "V", "V", "V", "V", "V", "V"], "cartesian_positions_angstrom": [[0.024, 7.357, -17.946], [2.127, 5.221, -17.932], [-2.067, 5.212, -17.912], [0.02, 3.069, -17.915], [2.135, 3.197, -16.503], [-2.117, 3.197, -16.506], [0.011, 1.083, -16.475], [0.011, 5.289, -16.443], [-2.102, 5.391, -15.038], [2.098, 5.389, -15.034], [-0.001, 7.616, -15.001], [0.001, 3.098, -14.81], [2.17, 3.273, -14.023], [-2.17, 3.274, -14.027], [-0.0, 5.409, -13.72], [-0.001, 0.899, -12.364], [-0.001, 3.776, -11.528], [2.344, 4.244, -10.525], [-2.347, 4.244, -10.524], [2.162, 2.095, -8.958], [2.085, 6.343, -8.958], [0.0, 6.372, -7.501], [0.0, 2.124, -7.501], [0.0, 0.0, -6.048], [0.0, 4.248, -6.048], [2.124, 4.248, -4.501], [-2.124, 4.248, -4.501], [2.124, 2.124, -2.952], [2.124, 6.372, -2.952], [0.0, 6.372, -1.5], [0.0, 2.124, -1.5], [0.0, 0.0, -0.047], [0.0, 4.248, -0.047], [2.124, 4.248, 1.5], [-2.124, 4.248, 1.5], [2.124, 2.124, 3.048], [2.124, 6.372, 3.048], [0.0, 6.372, 4.501], [0.0, 2.124, 4.501], [0.0, 0.0, 5.954], [0.0, 4.248, 5.954], [2.124, 4.248, 7.501], [-2.124, 4.248, 7.501], [2.119, 2.156, 9.054], [2.118, 6.335, 9.053], [-0.008, 6.351, 10.522], [-0.003, 2.103, 10.522], [-3.549, 4.224, 11.763], [-0.715, 4.224, 11.759], [-0.029, -0.026, 14.409], [-0.017, 4.218, 14.408], [2.101, 2.089, 14.491], [-2.144, 4.155, 15.733], [-0.077, 2.091, 15.702], [0.031, 6.338, 15.692], [2.101, 4.276, 15.691], [2.12, 2.074, 17.144], [0.003, -0.056, 17.137], [-0.002, 4.188, 17.138], [-2.132, 2.068, 17.142], [-2.104, 4.22, 18.592], [0.025, 2.075, 18.609], [0.022, 6.34, 18.618], [2.154, 4.222, 18.587], [-2.069, 2.236, 20.104], [0.044, 0.098, 20.11], [0.042, 4.345, 20.101], [2.165, 2.24, 20.075], [0.053, 6.708, 21.55], [2.164, 4.574, 21.556], [-2.058, 4.578, 21.574], [0.062, 2.458, 21.565], [2.175, 2.692, 23.036], [0.054, 4.8, 23.018], [0.048, 0.542, 22.987], [-2.075, 2.688, 23.038]]}}, {"contact_face": "(110)", "contact_strains_percent": [0.7, -5.0], "area_angstrom2": 72.2, "formula": "As20In36P24V63", "electron_barrier_eV": 0.16, "hole_barrier_eV": 0.59, "interface_energy_J_per_m2": null, "k_mesh": [4, 2, 1], "largest_force_eV_per_angstrom": 0.061, "relaxation_settled": true, "thickest_mixed_layer_angstrom": 0.9, "contact_atoms": 63, "contact_atoms_over_3.6_angstrom_from_the_semiconductors": 25, "structure_from_the_learned_potential": {"lattice_angstrom": [[4.247, 4.248, 0.0], [-8.495, 8.496, 0.0], [4.072, -4.499, 40.289]], "species": ["V", "V", "V", "V", "V", "V", "V", "V", "V", "V", "V", "V", "P", "P", "P", "P", "V", "V", "V", "V", "V", "V", "V", "V", "P", "P", "In", "In", "In", "In", "As", "As", "As", "As", "In", "In", "In", "In", "P", "P", "P", "P", "In", "In", "In", "In", "As", "As", "As", "As", "In", "In", "In", "In", "P", "P", "P", "P", "In", "In", "In", "In", "As", "As", "As", "As", "In", "In", "In", "In", "P", "P", "P", "P", "In", "In", "In", "In", "As", "As", "As", "As", "In", "In", "In", "In", "P", "P", "P", "P", "In", "In", "In", "In", "As", "V", "V", "V", "V", "V", "V", "V", "As", "As", "As", "P", "P", "V", "V", "V", "V", "V", "V", "V", "V", "V", "V", "V", "V", "V", "V", "V", "V", "V", "V", "V", "V", "V", "V", "V", "V", "V", "V", "V", "V", "V", "V", "V", "V", "V", "V", "V", "V"], "cartesian_positions_angstrom": [[-3.664, 8.244, -17.28], [1.52, 4.878, -17.02], [-5.732, 6.162, -17.116], [-6.188, 8.515, -17.014], [-3.368, 5.655, -16.998], [-0.577, 2.781, -16.884], [-0.928, 5.236, -16.879], [1.922, 2.458, -16.858], [-3.08, 3.132, -16.83], [-0.212, 0.3, -16.822], [-1.265, 7.751, -16.856], [-4.072, 10.649, -16.88], [-2.543, 9.298, -15.392], [2.405, 5.843, -15.03], [-2.242, 6.237, -14.952], [-5.787, 9.585, -14.929], [-4.216, 7.678, -14.981], [0.669, 4.087, -14.805], [-4.431, 5.002, -14.828], [3.089, 3.502, -14.664], [-1.764, 3.963, -14.647], [0.094, 6.498, -14.659], [-6.852, 7.381, -14.681], [0.493, 1.673, -14.628], [-4.17, 10.289, -13.523], [-5.167, 6.511, -13.151], [0.031, 8.166, -12.239], [-0.01, 4.184, -12.197], [0.042, 0.397, -12.174], [-4.226, 8.398, -11.696], [2.131, 4.275, -10.607], [-2.127, 4.234, -10.593], [-1.963, 8.444, -10.457], [-6.484, 8.563, -10.404], [-2.12, 6.312, -8.943], [-2.126, 10.619, -8.946], [2.124, 2.218, -8.933], [2.121, 6.373, -8.984], [0.0, 6.372, -7.501], [-4.247, 6.372, -7.501], [-4.247, 10.62, -7.501], [0.0, 2.124, -7.501], [0.0, 8.496, -6.048], [-4.247, 8.496, -6.048], [0.0, 0.0, -6.048], [0.0, 4.248, -6.048], [-2.124, 8.496, -4.501], [-6.371, 8.496, -4.501], [2.124, 4.248, -4.501], [-2.124, 4.248, -4.501], [-2.124, 6.372, -2.952], [-2.124, 10.62, -2.952], [2.124, 2.124, -2.952], [2.124, 6.372, -2.952], [0.0, 6.372, -1.5], [-4.247, 6.372, -1.5], [-4.247, 10.62, -1.5], [0.0, 2.124, -1.5], [0.0, 8.496, -0.047], [-4.247, 8.496, -0.047], [0.0, 0.0, -0.047], [0.0, 4.248, -0.047], [-2.124, 8.496, 1.5], [-6.371, 8.496, 1.5], [2.124, 4.248, 1.5], [-2.124, 4.248, 1.5], [-2.124, 6.372, 3.048], [-2.124, 10.62, 3.048], [2.124, 2.124, 3.048], [2.124, 6.372, 3.048], [0.0, 6.372, 4.501], [-4.247, 6.372, 4.501], [-4.247, 10.62, 4.501], [0.0, 2.124, 4.501], [0.0, 8.496, 5.954], [-4.247, 8.496, 5.954], [0.0, 0.0, 5.954], [0.0, 4.248, 5.954], [-2.124, 8.496, 7.501], [-6.371, 8.496, 7.501], [2.124, 4.248, 7.501], [-2.124, 4.248, 7.501], [-2.062, 6.4, 9.01], [-2.122, 10.608, 9.072], [2.052, 2.138, 9.036], [2.145, 6.334, 9.076], [-4.338, 10.618, 10.443], [-4.144, 6.409, 10.446], [0.008, 6.31, 10.555], [-0.013, 2.092, 10.625], [-3.837, 4.246, 11.894], [-0.757, 4.222, 11.93], [-4.36, 8.513, 11.999], [-8.207, 8.427, 12.062], [-1.966, 9.896, 12.769], [-2.331, 4.118, 14.317], [-3.275, 11.478, 14.516], [-0.172, 6.291, 14.369], [-5.466, 9.26, 14.598], [-5.07, 6.885, 14.541], [-0.524, 8.669, 14.585], [-3.05, 8.92, 14.637], [2.207, 5.976, 14.46], [2.843, 3.159, 14.874], [-2.613, 6.51, 14.766], [-0.066, 4.012, 14.747], [0.796, 0.968, 15.145], [-0.743, 2.547, 16.491], [0.991, 7.162, 16.564], [1.345, 4.676, 16.524], [-1.863, 9.984, 16.741], [-1.171, 5.086, 16.62], [-4.299, 10.284, 16.793], [-3.975, 7.845, 16.773], [3.856, 4.248, 16.871], [1.749, 2.157, 16.89], [-6.402, 8.162, 16.814], [-3.663, 5.341, 16.762], [-1.452, 7.554, 16.771], [-2.526, 6.419, 18.94], [-2.882, 8.884, 18.98], [0.277, 3.644, 18.804], [-0.054, 6.096, 18.827], [-0.402, 8.548, 18.957], [-5.006, 6.755, 18.988], [-5.358, 9.235, 19.008], [2.772, 3.247, 18.956], [2.402, 5.762, 18.801], [-2.176, 3.969, 18.813], [-3.231, 11.35, 18.993], [0.649, 1.118, 18.954], [-1.438, 7.488, 21.186], [-1.837, 9.93, 21.19], [1.387, 4.734, 21.017], [1.027, 7.183, 21.102], [-3.603, 5.369, 21.2], [-3.939, 7.821, 21.153], [-4.312, 10.315, 21.213], [3.847, 4.312, 21.133], [-0.749, 2.595, 20.969], [-1.111, 5.076, 21.081], [-6.421, 8.151, 21.224], [1.738, 2.18, 21.123]]}, "structure_relaxed_in_r2scan": {"lattice_angstrom": [[4.247, 4.248, 0.0], [-8.495, 8.496, 0.0], [4.19, -4.436, 40.262]], "species": ["V", "V", "V", "V", "V", "V", "V", "V", "V", "V", "V", "V", "P", "P", "P", "P", "V", "V", "V", "V", "V", "V", "V", "V", "P", "P", "In", "In", "In", "In", "As", "As", "As", "As", "In", "In", "In", "In", "P", "P", "P", "P", "In", "In", "In", "In", "As", "As", "As", "As", "In", "In", "In", "In", "P", "P", "P", "P", "In", "In", "In", "In", "As", "As", "As", "As", "In", "In", "In", "In", "P", "P", "P", "P", "In", "In", "In", "In", "As", "As", "As", "As", "In", "In", "In", "In", "P", "P", "P", "P", "In", "In", "In", "In", "As", "V", "V", "V", "V", "V", "V", "V", "As", "As", "As", "P", "P", "V", "V", "V", "V", "V", "V", "V", "V", "V", "V", "V", "V", "V", "V", "V", "V", "V", "V", "V", "V", "V", "V", "V", "V", "V", "V", "V", "V", "V", "V", "V", "V", "V", "V", "V", "V"], "cartesian_positions_angstrom": [[-3.641, 8.29, -17.313], [1.473, 4.853, -16.996], [-5.73, 6.219, -17.143], [-6.2, 8.546, -17.011], [-3.391, 5.667, -16.987], [-0.63, 2.761, -16.853], [-0.98, 5.198, -16.849], [1.882, 2.445, -16.879], [-3.13, 3.101, -16.822], [-0.262, 0.299, -16.845], [-1.257, 7.738, -16.83], [-4.081, 10.675, -16.903], [-2.533, 9.336, -15.409], [2.381, 5.85, -14.972], [-2.249, 6.25, -14.926], [-5.778, 9.64, -14.908], [-4.219, 7.707, -15.044], [0.623, 4.062, -14.848], [-4.402, 5.019, -14.86], [3.109, 3.551, -14.65], [-1.826, 3.966, -14.645], [0.089, 6.473, -14.658], [-6.918, 7.469, -14.694], [0.475, 1.65, -14.619], [-4.155, 10.337, -13.506], [-5.173, 6.557, -13.2], [0.077, 8.23, -12.264], [0.026, 4.052, -12.225], [0.077, 0.411, -12.154], [-4.231, 8.428, -11.712], [2.149, 4.266, -10.61], [-2.094, 4.219, -10.597], [-1.956, 8.437, -10.492], [-6.465, 8.548, -10.385], [-2.116, 6.308, -8.959], [-2.126, 10.595, -8.944], [2.128, 2.217, -8.933], [2.118, 6.361, -8.991], [0.0, 6.372, -7.501], [-4.247, 6.372, -7.501], [-4.247, 10.62, -7.501], [0.0, 2.124, -7.501], [0.0, 8.496, -6.048], [-4.247, 8.496, -6.048], [0.0, 0.0, -6.048], [0.0, 4.248, -6.048], [-2.124, 8.496, -4.501], [-6.371, 8.496, -4.501], [2.124, 4.248, -4.501], [-2.124, 4.248, -4.501], [-2.124, 6.372, -2.952], [-2.124, 10.62, -2.952], [2.124, 2.124, -2.952], [2.124, 6.372, -2.952], [0.0, 6.372, -1.5], [-4.247, 6.372, -1.5], [-4.247, 10.62, -1.5], [0.0, 2.124, -1.5], [0.0, 8.496, -0.047], [-4.247, 8.496, -0.047], [0.0, 0.0, -0.047], [0.0, 4.248, -0.047], [-2.124, 8.496, 1.5], [-6.371, 8.496, 1.5], [2.124, 4.248, 1.5], [-2.124, 4.248, 1.5], [-2.124, 6.372, 3.048], [-2.124, 10.62, 3.048], [2.124, 2.124, 3.048], [2.124, 6.372, 3.048], [0.0, 6.372, 4.501], [-4.247, 6.372, 4.501], [-4.247, 10.62, 4.501], [0.0, 2.124, 4.501], [0.0, 8.496, 5.954], [-4.247, 8.496, 5.954], [0.0, 0.0, 5.954], [0.0, 4.248, 5.954], [-2.124, 8.496, 7.501], [-6.371, 8.496, 7.501], [2.124, 4.248, 7.501], [-2.124, 4.248, 7.501], [-2.082, 6.395, 9.019], [-2.136, 10.611, 9.065], [2.043, 2.137, 9.049], [2.141, 6.331, 9.08], [-4.34, 10.586, 10.451], [-4.177, 6.382, 10.456], [0.0, 6.296, 10.548], [-0.023, 2.072, 10.644], [-3.844, 4.213, 11.901], [-0.744, 4.214, 11.937], [-4.351, 8.484, 12.025], [-8.282, 8.383, 12.09], [-2.018, 9.95, 12.762], [-2.387, 4.148, 14.307], [-3.284, 11.481, 14.543], [-0.202, 6.296, 14.374], [-5.484, 9.26, 14.657], [-5.087, 6.936, 14.541], [-0.546, 8.688, 14.562], [-3.097, 8.935, 14.646], [2.198, 6.0, 14.512], [2.828, 3.15, 14.938], [-2.609, 6.53, 14.742], [-0.06, 3.995, 14.713], [0.768, 0.964, 15.18], [-0.747, 2.573, 16.496], [1.008, 7.194, 16.57], [1.332, 4.702, 16.538], [-1.899, 9.978, 16.782], [-1.153, 5.115, 16.574], [-4.31, 10.244, 16.832], [-3.985, 7.833, 16.756], [3.856, 4.218, 16.928], [1.737, 2.136, 16.945], [-6.405, 8.127, 16.844], [-3.672, 5.347, 16.743], [-1.456, 7.585, 16.758], [-2.509, 6.424, 18.904], [-2.926, 8.827, 18.976], [0.317, 3.715, 18.77], [-0.009, 6.172, 18.81], [-0.4, 8.556, 18.952], [-5.025, 6.72, 18.985], [-5.388, 9.188, 19.03], [2.785, 3.234, 18.992], [2.437, 5.844, 18.761], [-2.136, 4.048, 18.782], [-3.244, 11.308, 19.014], [0.651, 1.109, 18.993], [-1.398, 7.519, 21.16], [-1.857, 9.919, 21.192], [1.481, 4.861, 20.945], [1.116, 7.278, 21.064], [-3.582, 5.396, 21.184], [-3.932, 7.807, 21.166], [-4.292, 10.294, 21.23], [3.919, 4.333, 21.124], [-0.657, 2.73, 20.927], [-1.023, 5.173, 21.058], [-6.408, 8.127, 21.233], [1.806, 2.191, 21.142]]}}], "notes_on_the_results": {"why_null": "Values of interface_energy_J_per_m2 and interface_energy_with_no_reservoir_J_per_m2 that aren't known to be sound are left out.", "notes": ["in cells 1, 2, 3 and 4 the two interfaces together are rich in the semiconductor's anions, as the search could choose among a face's endings and add atoms; a real contact with fewer to draw on could have another barrier", "at electron barriers under 0.10 eV the Fermi level is inside r²SCAN's own conduction band, whose electrons may hold the barrier up", "the barrier is that of the arrangements found, and another search could give a different one", "the search could add or remove atoms at the chemical potentials given, as if from a reservoir", "along (001) this ordered alloy is a stack of pure planes, and the search tried only three of each face's four endings, so which parent compound's layer meets the contact, and a surplus of up to a plane, may come from that limit or from only a slight preference"]}, "run_times": ["structure search with the learned potential PET-MAD, 5 runs (76 to 187 atoms): 429 to 920 s each on 16 vCPUs (AMD EPYC).", "r²SCAN relaxation in our DFT code, 4 runs (76 to 187 atoms): 173 to 466 s each on 16 vCPUs (Intel Xeon).", "r²SCAN single point in our DFT code (109 atoms): 1,799 s on 16 vCPUs (Intel Xeon).", "r²SCAN single point in our DFT code (187 atoms): 543 s on 60 vCPUs (Intel Xeon).", "r²SCAN single point in our DFT code, 2 runs (76 to 143 atoms): 84 to 145 s each on 16 vCPUs (Intel Xeon)."]}